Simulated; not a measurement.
{"formula": "CdGa4As4Se", "space_group": "R3m", "property": "spontaneous polarisation and its reversal", "method": {"name": "r²SCAN, with a search for a non-polar structure from which the Berry phase could be followed, at 0 K", "program": "The DFT code, with our own scripts for that search", "known_error": "The error of these figures isn't known, since our tests against measurement counted no such run."}, "notes": ["References were sought only in the crystal's primitive cell. An antipolar order that needs a larger cell wasn't tried, and could lie far lower, even below the crystal.", "The search can miss a real ferroelectric, as in our tests it did NaNO₂, which reverses by turning its groups."], "caution": "Some of these results are doubtful; see the notes after them.", "values": {"spontaneous_polarisation_μC_per_cm2": null, "switching_barrier_upper_bound_meV_per_atom": null, "polar_well_depth_upper_bound_meV_per_atom": null, "ideal_switching_field_upper_bound_MV_per_cm": null}, "structure": {"cell": {"a": 4.042, "c": 50.452}, "sites": [["Cd", "3a", 0, 0, 0], ["Ga", "3a", 0, 0, 0.1964], ["Ga", "3a", 0, 0, 0.4004], ["Ga", "3a", 0, 0, 0.5941], ["Ga", "3a", 0, 0, 0.7984], ["As", "3a", 0, 0, 0.0513], ["As", "3a", 0, 0, 0.2453], ["As", "3a", 0, 0, 0.4493], ["As", "3a", 0, 0, 0.8473], ["Se", "3a", 0, 0, 0.6422]], "relaxed_in": "r²SCAN", "starting_structure": "a calculated one from the Materials Project"}, "ground_state": {"method": "r²SCAN", "program": "dft", "energy_above_hull_meV_per_atom": 24, "magnetic_order": "none"}, "notes_on_the_results": {"notes": ["This run failed a check, so its figures are only in these notes, as calculated, and aren't given as values. The non-polar structure that was found is so distant that, without a firm path to it, it says little of the polar well.", "No polarisation or barrier is given. The reference is a non-polar structure halfway to the reversed crystal, but it has no gap, or one under 0.15 eV, in r²SCAN (whose gaps are usually too narrow). Each atom is taken straight to a nearby place of its kind in the reversed copy, so routes on which a group turns far, and most on which layers slide, aren't tried.", "Relaxed with its symmetry held, the reference has space group C2/m, and came out 321 meV per atom above the crystal.", "With its own axes and origin, it has a = 6.441 Å, b = 4.934 Å, c = 14.349 Å and beta = 92.32°, with Cd at 2a (0, 0, 0), Ga at 4i (0.0978, 0, 0.3817), Ga at 4i (0.4661, 0, 0.1869), As at 4i (0.0839, 0, 0.2058), As at 4i (0.4798, 0, 0.4153) and Se at 2b (0, 0.5, 0).", "The reference lies so high that it says little of how firmly the crystal is polar, and no depth is given for the polar well.", "The search found only far references, which take a large shear, or a shift of over 1.2 Å for some atom or 0.56 Å as a root mean square. A real crystal may well not switch by so long a route.", "The remaining notes are on the crystal's structure and ground state.", "At its size, the gap in r²SCAN is typically 20 to 40% too narrow, by our tests, and can be under half the real one."]}, "run_times": {"this_property": ["r²SCAN relaxation, 3 runs (10 atoms): from 22 s (192 k-points, 9 steps) to 32 s (96 k-points, 19 steps) on 16 vCPUs, summing to 84 s.", "r²SCAN single point (10 atoms, 400 k-points): 16 s on 16 vCPUs (AMD EPYC).", "Together these used 27 vCPU-minutes."]}}